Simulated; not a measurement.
{"formula": "TlAgFe2Cl8", "space_group": "R-3", "property": "magnetic ordering temperature, exchange couplings and magnons", "method": {"name": "r²SCAN+U+rVV10 (U = 2.5 eV on Fe) fit to collinear orders' energies, with a classical Monte Carlo", "program": "The DFT code and UppASD 6.0.2", "known_error": "On oxides and fluorides with a U it was mostly too low, and came within a quarter of the measured ordering temperature for 7 of 9 in our first test but only 1 of 11 in a second, where it gave 0.1 to 2 times the measured one, and it was far too high for a ferromagnetic iodide."}, "notes": ["These values belong to the calculated collinear order, which may well not be the real one, and another order would have others.", "The couplings are from the energies of collinear orders, with the relaxed crystal held. 12 runs were made, in cells of up to 24 atoms. The k-meshes have 16 to 32 points.", "The model leaves out anisotropy, which can hold a collinear order against a small gain.", "The Curie–Weiss temperature is much rougher than an ordering temperature, and can have the wrong sign where couplings compete.", "A coupling's neighbours are the number of such pairs that an atom of its first site has, on average.", "With the same couplings, quantum spins S would have mean-field and Curie–Weiss temperatures (S + 1)/S times as large as these classical ones.", "With a U the couplings and magnons may still be too strong. Classical spins order too low, which can hide that in the temperature.", "The values leave out spin–orbit coupling.", "The remaining notes are on the crystal's structure and ground state.", "In our tests on five chlorides and bromides, the gap in r²SCAN with a U was up to 1.5 eV too narrow.", "r²SCAN+U+rVV10 can choose the wrong magnetic order, or give one to a crystal that really has none."], "caution": "Some of these results are doubtful; see the notes after them.", "structure": {"cell": {"a": 6.314, "c": 26.577}, "sites": [["Tl", "3a", 0, 0, 0], ["Ag", "3b", 0, 0, 0.5], ["Fe", "6c", 0, 0, 0.2505], ["Cl", "6c", 0, 0, 0.3334], ["Cl", "18f", -0.0106, 0.343, 0.4409]], "relaxed_in": "r²SCAN+U+rVV10 (U = 2.5 eV on Fe)", "starting_structure": "a calculated one from the Alexandria database"}, "values": {"neel_temperature_K": null, "mean_field_temperature_K": null, "curie_weiss_temperature_K": -26, "model_keeps_the_order": false, "magnon_bandwidth_meV": null, "mean_spins_with_what_they_induce_μB": {"Fe": 5.0}, "chief_couplings": [{"pair": "Fe–Fe", "distance_Å": 5.71, "neighbours": 3, "spins": "67% opposed", "J_meV": -0.13}, {"pair": "Fe–Fe", "distance_Å": 5.76, "neighbours": 3, "spins": "33% opposed", "J_meV": -0.23}, {"pair": "Fe–Fe", "distance_Å": 6.31, "neighbours": 6, "spins": "67% opposed", "J_meV": -0.79}, {"pair": "Fe–Fe", "distance_Å": 8.52, "neighbours": 3, "spins": "parallel", "J_meV": -0.04}, {"pair": "Fe–Fe", "distance_Å": 8.55, "neighbours": 3, "spins": "opposed", "J_meV": -0.31}]}, "ground_state": {"method": "r²SCAN+U+rVV10", "program": "dft", "energy_above_hull_meV_per_atom": 8, "magnetic_order": "antiferromagnetic"}, "notes_on_the_results": {"notes": ["They are fitted to E = −Σ J e·e over pairs of unit vectors, so a positive J favours parallel spins. There are 5 couplings, out to 8.5 Å, which take in those of longer bonds. The fit misses the energies by 0.01 meV per spin, where those energies span 4.6 meV per spin.", "All of one atom's couplings add up to: Fe +2.28 meV. In such a sum each counts as positive where it favours this order. In the model, parallel spins lie 4.6 meV per spin above this order, with the structure held.", "Cooled in UppASD, the model ends in a spiral or canted state, 0.08 meV per spin below this order. That gain is 6.8% of the cooled state's energy. In that state the Fe–Fe pairs at 6.31 Å that are parallel in this order have a mean cosine of 0.00, and the Fe–Fe pairs at 6.31 Å that are opposed in this order have a mean cosine of −0.71.", "In a classical Monte Carlo (UppASD) the cooled state orders at 2.8 K, against 9.5 K in mean field. Since that state isn't the collinear order that was calculated, neither of its temperatures is given as a value. In one direction its order has next to no stiffness, since its layers or chains are hardly coupled or since couplings cancel, and a lone layer or chain of such spins never quite orders. So the Monte Carlo's figure is only an estimate: the temperature at which the order spreads across the finite sample that was simulated, or across one of its layers. Whether and where the real crystal orders would depend on its anisotropy and on quantum fluctuations, which are left out."]}, "run_times": {"this_property": ["r²SCAN+U+rVV10 single point, 10 runs (24 atoms, spin-polarised): from 13 s (16 k-points) to 33 s (18 k-points) on 16 vCPUs (Intel Xeon), summing to 3.1 min.", "r²SCAN+U+rVV10 single point, 2 runs (12 atoms, 32 k-points, spin-polarised): 15 to 21 s each on 4 vCPUs (Intel Xeon).", "UppASD, classical Heisenberg Monte Carlo temperature scan with the model's ground state (4 spins and 36 couplings per cell, supercells of some thousands of spins): 1.7 min on 16 vCPUs (AMD EPYC).", "Together these used 79 vCPU-minutes."]}}